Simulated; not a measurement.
{"compound": "Zr(C13H19)(C7H7)", "formula": "C20H26Zr", "g_per_mol": 357.7, "ligands_with_charges_guessed_from_their_bond_lengths": {"C13H19": "C=C(C)[CH-]C1=CCC2CC1C2(C)C, bound by 5 C", "C7H7": "C1=CC=C[CH-]C=C1, bound by 7 C"}, "crystal": "The start is a measured structure (at 100 K, Fecker et al., 2013, doi:10.1021/om301189g; COD 4080020). As it's used here, it's in P2_12_12_1 and is made of molecules, with 4 C20H26Zr in a primitive cell.", "method": "Plane-wave PAW DFT in VASP 6.6.1, at 520 eV, without spin–orbit coupling. rev-vdW-DF2 relaxed the crystal, with its cell and in its starting symmetry unless a mode at Γ proved clearly unstable, and the free molecule. r²SCAN-D4, r²SCAN+rVV10 and, in all but the dearest crystals, PBE0-D4 are single points on those structures. The compound is taken to stay this crystal and to evaporate whole: melting, other crystal forms, the loss of a ligand and decomposition weren't calculated, so a value doesn't show that it can be sublimed. Each molecule is in a cube that keeps it over 9 Å from its images, with a dipole correction. The crystal's k-mesh is 2×2×1 for its energies, in a primitive cell of 8.0×11.0×18.6 Å, and repeats over at least 10.5 Å for its relaxation. PBE0's exact exchange is cut off at 7 Å in both phases. No larger or smaller molecule was tried in the vapour. Its vibrations weren't calculated, so it has no vapour pressure, and the crystal's stability is untested.", "known_errors": ["In a check against measurements, rev-vdW-DF2 met our marks for enthalpies and temperatures, but missed our mark for changes between like compounds. They're mostly halides, carbonyls, cyclopentadienyls and β-diketonates, with no amide or alkoxide. Some vibrations, single points and gases' shapes were redone after its first scores.", "On 69 measured crystals the enthalpy's mean error was 13% in rev-vdW-DF2, 13% in r²SCAN-D4, 19% in r²SCAN+rVV10 and 11% in PBE0-D4, with biases of +8%, +3%, +17% and +3%. Part of that is the measurements', as two of one compound differ by 13% on average, in the 39 that have several. In rev-vdW-DF2 the change between 92 like pairs was off by 14 kJ/mol (81% of its mean size), with the right sign in 40 of the 53 changes of 10 kJ/mol or more.", "On 29, the kelvins at which a measured pressure is reached were off by 8%, 12%, 8% and 12%, in that order of methods, and the pressures by a mean 1.0, 1.6, 1.0 and 1.7 powers of ten. For the 16 metal-organics, hypothetical packings included, log10 of the calculated pressure over the measured one averaged +1.2, +1.9, +0.1 and +2.4, and 9 M(acac)3's entropies of sublimation were 12 to 20% too high, which r²SCAN+rVV10's high enthalpies offset.", "Hypothetical packings were off by 24% in 25 enthalpies and 15% in 6 temperatures, in rev-vdW-DF2. The worst temperature, ZrBr4's, was off by -44%.", "A second DFT program, our DFT code, repeated 44 early crystals' static energies on the same structures. It differed by a mean 1.5% in r²SCAN+rVV10, but was always lower in rev-vdW-DF2: by 4 to 7% for compounds with carbon, and by up to 18% for halides.", "In small crystals, 680 eV (six tested) or finer grids (five) moved the static energies by 0.6% at most. Another 3 Å on the least vacuum and the mesh's least repeat (eleven) moved them by up to 0.3%, or 2% in SbI3. A larger cell for the vibrations moved six crystals' entropies by up to 1.6%, and their lowest optical modes by up to 7%, but in 39 whose first cell had forces of over 0.04 eV/Å it moved the entropy by up to 6%, and in 17 of those a low mode by 10 to 58%. ", "For a random 30 early molecules of over 35 atoms, a longer search of the gas's shapes, from another seed, gained at most 0.6 kJ/mol (0.3% of the static energy). "], "spin": {"net_unpaired_electrons": "0", "about": "The lowest that was found in r²SCAN, for the molecule in its starting shape. It's held in both phases, with the crystal's molecules parallel.", "others_in_kJ_per_mol_above_it": {"2": 186}}, "sublimation": [{"change": "Zr(C13H19)(C7H7), crystal → Zr(C13H19)(C7H7), gas", "static_energy_kJ_per_mol": {"rev-vdW-DF2": 129.2, "r²SCAN-D4": 111.3, "r²SCAN+rVV10": 133.3, "PBE0-D4": 105.9, "range": "27.4 kJ/mol, 23% of their mean size"}, "enthalpy_at_298_K_kJ_per_mol_guessed_as_2RT_less": {"rev-vdW-DF2": 124.2, "r²SCAN-D4": 106.4, "r²SCAN+rVV10": 128.4, "PBE0-D4": 100.9, "range": "27.5 kJ/mol, 24% of their mean size"}}], "parts_of_the_first_static_energy_kJ_per_mol": {"parting_the_rigid_molecules_in_rev-vdW-DF2": 132.3, "their_relaxing_in_the_gas_in_rev-vdW-DF2": -3.1, "the_D4_term_of_r²SCAN-D4": 74.2, "the_D4_term_of_PBE0-D4": 119.2}, "in_rev-vdW-DF2": {"mean_bonds_Å": {"measured": {"Zr–C": 2.434}, "relaxed_crystal": {"Zr–C": 2.438}, "gas": {"Zr–C": 2.434}}, "crystal": {"density_g_per_cm3": 1.447, "short_contacts_between_molecules_Å": {"H···H": 2.14, "C···H": 2.72, "C···C": 3.44, "Zr···C": 4.29}, "space_group": "P2_12_12_1", "hall_symbol": "P 2ac 2ab", "cell_Å_and_degrees": [7.998, 11.028, 18.612, 90.0, 90.0, 90.0], "fractional_sites": "Zr 0.9784 0.5835 0.0873; C 0.5736 0.5278 0.3185; C 0.4907 0.7439 0.3238; C 0.6742 0.4094 0.9978; C 0.7824 0.7774 0.2358; C 0.9300 0.6000 0.2902; C 0.8030 0.7010 0.3052; C 0.6556 0.6787 0.2112; C 0.6194 0.6550 0.2934; C 0.8971 0.3579 0.0873; C 0.1937 0.7042 0.1380; C 0.1082 0.7788 0.0878; C 0.2554 0.5826 0.1289; C 0.0576 0.7500 0.0160; C 0.2500 0.5089 0.0660; C 0.0958 0.6445 0.9745; C 0.1800 0.5373 0.9968; C 0.8919 0.5355 0.2200; C 0.6928 0.5234 0.1136; C 0.7561 0.4263 0.0704; C 0.7497 0.5699 0.1812; H 0.5855 0.5220 0.3775; H 0.6522 0.4564 0.2949; H 0.4419 0.5073 0.3052; H 0.3641 0.7216 0.3041; H 0.4868 0.7371 0.3830; H 0.5153 0.8392 0.3101; H 0.7509 0.3513 0.9628; H 0.6508 0.4961 0.9703; H 0.5515 0.3650 0.0049; H 0.8937 0.7901 0.2018; H 0.7226 0.8656 0.2453; H 0.0583 0.6380 0.2902; H 0.9281 0.5331 0.3346; H 0.8287 0.7483 0.3561; H 0.5504 0.7055 0.1765; H 0.9359 0.3408 0.1424; H 0.9451 0.2942 0.0474; H 0.2020 0.7400 0.1927; H 0.0563 0.8630 0.1094; H 0.3067 0.5399 0.1771; H 0.9712 0.8143 0.9911; H 0.2961 0.4163 0.0724; H 0.0379 0.6413 0.9214; H 0.1783 0.4622 0.9584; H 0.9488 0.4462 0.2142; H 0.5856 0.5715 0.0911"}, "gas": {"Zr(C13H19)(C7H7)": {"search": "The learned potential OrbMol-v2 relaxed 16 shaken starts, with any groups turned, and no other isomer tried. DFT relaxed the shape that it has in the crystal's start, and the potential's lowest. They ended within 0.3 kJ/mol. One ring was then turned halfway to its next atom and it was relaxed again, which gained under 0.3 kJ/mol, if anything.", "ligand_atoms_at_bonding_distance": "Zr has 12 C", "dipole_D": 2.62, "structure_Å": "Zr 0.497 0.542 -0.814; C -2.211 -0.925 3.638; C -1.144 -3.160 3.782; C 2.135 2.844 1.283; C -0.441 -2.628 1.049; C -2.475 -1.226 0.657; C -1.927 -2.420 1.447; C -0.115 -1.518 2.090; C -1.417 -1.967 2.862; C -0.158 2.761 0.274; C 1.022 1.871 -2.712; C -0.361 1.488 -2.791; C 2.161 1.068 -2.447; C -0.926 0.192 -2.652; C 2.208 -0.335 -2.166; C -0.244 -1.052 -2.416; C 1.140 -1.289 -2.223; C -1.520 -0.045 0.700; C 0.698 0.815 1.600; C 0.807 2.144 1.073; C -0.353 -0.151 1.468; H -2.421 -0.020 3.053; H -1.658 -0.619 4.542; H -3.173 -1.351 3.970; H -0.575 -2.836 4.669; H -2.095 -3.590 4.136; H -0.576 -3.964 3.295; H 2.337 3.562 0.475; H 2.977 2.138 1.342; H 2.107 3.410 2.229; H -0.166 -2.418 0.005; H -0.049 -3.610 1.340; H -2.677 -1.534 -0.386; H -3.452 -0.917 1.074; H -2.611 -3.284 1.411; H 0.844 -1.563 2.630; H -1.221 2.553 0.368; H 0.089 3.718 -0.188; H 1.204 2.947 -2.742; H -1.071 2.310 -2.899; H 3.102 1.606 -2.320; H -2.016 0.136 -2.677; H 3.183 -0.731 -1.876; H -0.896 -1.916 -2.268; H 1.411 -2.310 -1.943; H -1.963 0.920 0.461; H 1.571 0.462 2.158"}}}, "run_times": ["r²SCAN single point on a molecule, to choose its spin, in VASP, 2 runs (47 atoms): 56 to 145 s each on 16 vCPUs (AMD EPYC, Intel Xeon).", "rev-vdW-DF2 relaxation of a crystal and its cell in VASP (188 atoms): 2,678 s on 16 vCPUs (AMD EPYC).", "single points on a crystal, up to r²SCAN+rVV10, in VASP (188 atoms): 636 s on 16 vCPUs (Intel Xeon).", "single points on a crystal, up to PBE0, in VASP (188 atoms): 3,207 s on 16 vCPUs (AMD EPYC).", "rev-vdW-DF2 single point on a molecule in its crystal's shape, in VASP (47 atoms): 115 s on 16 vCPUs (AMD EPYC).", "a search of a molecule's shapes, with the learned potential OrbMol-v2 (47 atoms): 169 s on 8 vCPUs (AMD EPYC).", "rev-vdW-DF2 relaxation of a molecule in VASP, 3 runs (47 atoms): 1,598 to 2,611 s each on 16 vCPUs (AMD EPYC, Intel Xeon).", "single points on a molecule, up to r²SCAN+rVV10, in VASP (47 atoms): 501 s on 16 vCPUs (AMD EPYC).", "single points on a molecule, up to PBE0, in VASP (47 atoms): 175 s on 16 vCPUs (Intel Xeon)."]}